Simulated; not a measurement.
{"formula": "Pt5Zn6", "space_group": "Immm", "property": "optical response and colour of a metal", "method": {"name": "r²SCAN", "program": "dft", "known_error": "In our tests on 21 metals, its reflectance near 633 nm missed the measured one by 4 percentage points in the median, but by 19 to 28 in copper, TiN and AuAl₂, and in an earlier test by 38 in VN."}, "notes": ["The spectrum is that of independent particles, without local fields or spin–orbit coupling. The free electrons' damping isn't calculated, but taken as 0.1 eV. The transitions between bands are smeared by 0.1 eV, and their lifetimes, which would smooth peaks and dips, are left out.", "A reflectance is a flat surface's at normal incidence, and the colour is that of its mirror reflection in daylight. They and ε are means over polarisations. The film is free-standing and has that mean ε, and the sunlight is AM1.5G. The sphere is far smaller than the wavelength, and a value for a range is a mean over photon energy.", "The lowest plasmon is taken as the first energy at which ε₁ rises through zero with an ε₂ under 2, or under 5 if that zero is sharp. The strongest peak of energy loss can lie far higher. Over 8 eV ε₁ often grazes zero, so the plasmon can be many eV wide, and another zero could have counted. Its energy hasn't been tested against measurement."], "values": {"unscreened_plasma_energy_of_free_electrons_eV": 5.49, "least_unscreened_plasma_energy_over_polarisations_eV": 4.19, "polarisation_of_plasmon_and_onset": "along a", "lowest_plasmon_eV": 13.95, "interband_onset_eV": null, "reflectance_percent": {"450 nm": 53, "550 nm": 59, "633 nm": 65, "650 nm": 66}, "permittivity_at_633_nm": {"ε1": -10, "ε2": 16}, "interband_ε2": {"0.5 eV": 54, "0.75 eV": 40, "1 eV": 41, "1.25 eV": 30, "1.5 eV": 25, "2 eV": 15, "3 eV": 9.9, "5 eV": 6.6}, "plasmonic_quality_−ε1/ε2_at_633_nm": 0.64, "colour_CIELAB": {"L*": 82, "a*": 2, "b*": 6, "C*": 7}, "sunlight_absorbed_by_an_opaque_piece_percent": 35, "daylight_through_a_10_nm_film_percent": 30, "width_of_hyperbolic_range_eV": 0.0, "absorption_of_a_small_sphere_in_water_um2_per_um3": {"400 to 700 nm": 21, "700 to 1350 nm": 4.3}, "mean_interband_ε2_from_800_to_2500_nm": 36}, "structure": {"cell": {"a": 4.352, "b": 5.772, "c": 13.043}, "sites": [["Pt", "2a", 0, 0, 0], ["Pt", "4i", 0, 0, 0.3305], ["Pt", "4j", 0.5, 0, 0.1607], ["Zn", "4h", 0, 0.2305, 0.5], ["Zn", "8l", 0, 0.2602, 0.1622]], "relaxed_in": "r²SCAN", "starting_structure": "a calculated one from the Alexandria database"}, "ground_state": {"method": "r²SCAN", "program": "dft", "energy_above_hull_meV_per_atom": 28, "magnetic_order": "none"}, "notes_on_the_results": {"notes": ["The free electrons' plasma energy is 5.49 eV (6.4 along a, 4.2 along b and 5.7 along c). The plasmon is given for light polarised along a, where the crystal conducts best. That polarisation's ε₁ first rises through zero at 4.53 eV, but with an ε₂ of 5.5 that is too damped to count as a plasmon. The lowest zero that is sharp, or has little loss, is the plasmon at 13.95 eV.", "For light polarised along a, the ε₂ of the transitions between bands is already over 1 at 0.3 eV, the lowest energy that is looked at, so no onset is given. A clear window, in which it stays under 1 just above the plasmon, is looked for only where the plasmon lies under 5 eV.", "At 633 nm, by axis, ε is −12 + 15i along a, −4.9 + 17i along b and −14 + 17i along c. Depending on the polarisation, it reflects 68% along a, 57% along b and 71% along c, a contrast of 13 points by the unrounded values.", "The absorption of a small sphere of it in water has no strong, clear peak between 0.5 and 5 eV, but rises to 57 μm² per μm³ by 5 eV. The sphere's plasmon needs ε₁ near −3.5 and a small ε₂.", "From 3.94 eV to 4.81 eV, ε₁ is negative for one polarisation and positive for another, and that is the widest of several such stretches. But to count as hyperbolic it has to be larger in size than ε₂ in both, and no such range is 0.05 eV wide. Within that stretch it comes nearest at 4.28 eV, where ε is −0.54 + 6.0i along a, 1.1 + 7.2i along b and −0.90 + 6.9i along c."]}, "run_times": {"this_property": ["r²SCAN single point with independent-particle optics (11 atoms, 432 k-points, 159 bands, k·p interpolation between the k-points): 3.4 min on 4 vCPUs (AMD EPYC)."]}}